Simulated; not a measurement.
{"material": "amorphous SiO₂/largely crystalline HfO₂ with an oxide layer of Ta, at 10.9×10¹⁴ cations/cm²", "family": "thinner and thicker dipole layers between amorphous silica and largely crystalline hafnia", "design": {"dopant": "Ta", "codopant": null, "share": 50, "cations": 12}, "added_cations_1e14_per_cm2": {"Ta": 10.88}, "method": "Learned potentials made this structure. NEP89 quenched the two films, and PET-MAD relaxed them, and then, with every mass set to 25 u, melted the middle of the stack at 5000 K, held it at 3200 K for 4.5 ps, cooled it to 1400 K in 9 ps and then to 100 K, and relaxed it. r²SCAN at 500 eV (PAW, Γ point, dipole correction) then relaxed it for up to 12 steps, towards 0.12 eV/Å. Atoms tagged 0 stayed where the potentials put them, and those tagged 2 moved as one body. The undoped stacks' and crystalline oxides' values were calculated beforehand in the DFT code, with the same PAW files. A threshold shift is the vacuum step of a blank, which is the same stack with a layer of HfO₂, less this stack's. The blank's layer has as many cations as this one. What HSE06 adds to the blank is taken from a blank with eight. No cell was tested for whether bonds still join the silica to the hafnia.", "check_against_measurements": "At this dose the method failed its check. With La, Al and Y, mean shifts from the blank were 0.37 V off, where predicting no shift gives 0.29, though the three came out in the measured order. From the stack with no layer, which wasn't the check's zero, they were 0.20 V off. The measured values were interpolated or scaled from other doses, and the other elements and quantities are unchecked at this one. Measured with Ta alone, in other stacks: about +0.1 V from a cap of unknown dose (Sato et al., VLSI Symposium 2008).", "limits": "There is no silicon channel, gate metal or fixed charge, and the layer was put at the interface by hand. The potentials have no explicit long-range electrostatics. PET-MAD's energies favour large dipoles more than r²SCAN's do, so it probably exaggerates differences between layers. The slab's free faces can set its gap. The melt's height is fixed by an assumed volume for each oxide, which the added thickness mostly repeats.", "note": "This is one small glass. Its step scatters from glass to glass by 0.6 to 1.2 V, depending on the layer, so only the mean of many is a prediction. A state's shares are as the DFT code divides it among the atoms, and another division would give other shares.", "zero_of_the_shifts": "The blank only adds HfO₂ to HfO₂, which should shift nothing, yet its vacuum step lies 0.41 ± 0.05 V from that of the stack with no layer, for an unknown cause. So the zero of these shifts is unsure by about that much, and those from the blank were mostly more negative than the measured ones. This layer's mean shift is negative from the blank and positive from the stack with no layer, so the calculation doesn't show which way it moves a threshold.", "threshold_shift_of_all_cells_V": {"mean": -0.365, "standard_error": 0.061, "cells": 128, "mean_from_the_stack_with_no_layer": 0.045}, "r2SCAN": {"vacuum_step_hafnia_less_silica_eV": -0.638, "slab_gap_eV": 3.636, "highest_filled_state_shares": {"Si": 0.0, "O": 0.95, "Hf": 0.05, "Ta": 0.0}, "lowest_empty_state_shares": {"Si": 0.01, "O": 0.35, "Hf": 0.04, "Ta": 0.6}, "threshold_shift_V": -1.214, "largest_force_left_eV_per_angstrom": 0.109, "dopants": {"Ta": {"effective_coordination_number": 5.53, "oxygen_bond_angstrom": 1.965, "share_of_its_oxygens_on_Si": 0.27, "share_of_its_oxygens_on_Hf": 0.39}}, "Si_O_Si_bridges": 42, "oxygens_on_one_Si": 12, "O_O_bonds": 0}, "structure_from_the_learned_potentials": {"cell_angstrom": [10.5, 10.5, 31.0], "elements": "Si O O O O O O Si O Si O O Si O Si Si O O O O O O O Si O Si Si Si O Si O O Si O Si O O O Si Si O O O O O O Si Si O O O O O O Si Si O O O O O Si Si O O O O Si O Si O Si Hf O O Hf O O Hf Hf Hf O O Hf O O Hf O O O O O O Hf Hf O O Hf O O O O O O O O Hf O O Hf O O Hf Hf O O Hf O O O O O O Hf O Hf O O O Hf O O O Hf Hf Hf Hf O O O O O Hf Hf O Ta O O O O O O O Ta Ta Ta O O O Ta O O O O O O O Ta O O Ta O Ta O Ta O O O Ta Ta Ta O O O O O", "tags": "111010101010111010011001010101100011111010010110000111001101001101000001211112221112221121212212111211121112221221221211222121111212212121212222111111111111111111111111111111111111111111", "positions_angstrom": [[6.995, 4.093, 11.816], [2.475, 9.466, 13.217], [0.386, 3.54, 14.145], [4.388, 4.452, 5.973], [2.119, 7.317, 11.676], [7.135, 4.186, 5.906], [2.0, 5.321, 9.996], [8.097, 5.47, 6.282], [7.944, 5.074, 12.668], [2.338, 1.19, 5.717], [6.474, 1.007, 9.711], [5.652, 2.505, 7.35], [5.523, 7.501, 9.539], [6.868, 6.594, 9.815], [8.312, 6.49, 13.33], [0.326, 8.301, 8.342], [8.213, 9.774, 10.992], [5.387, 7.601, 7.951], [7.51, 8.94, 6.884], [6.034, 0.171, 12.106], [2.914, 4.507, 13.169], [2.685, 3.723, 7.685], [7.8, 0.941, 7.475], [1.744, 3.716, 10.22], [9.202, 10.196, 5.329], [6.673, 10.207, 10.702], [0.176, 9.542, 5.66], [1.697, 3.426, 13.18], [9.549, 5.746, 5.581], [3.449, 9.733, 14.475], [8.922, 7.409, 12.109], [5.148, 8.707, 5.689], [6.307, 1.23, 8.122], [0.181, 9.492, 7.274], [1.416, 8.408, 12.618], [5.417, 4.507, 12.026], [9.69, 8.281, 9.52], [4.095, 6.937, 10.039], [7.301, 5.214, 9.039], [5.132, 10.328, 5.945], [6.991, 7.228, 13.918], [1.743, 5.409, 5.745], [5.978, 4.854, 8.187], [1.137, 3.423, 11.678], [0.517, 6.892, 7.552], [2.743, 0.008, 15.731], [4.529, 4.446, 13.408], [0.481, 6.482, 5.978], [0.49, 7.967, 5.192], [2.345, 2.781, 5.26], [3.814, 0.568, 5.4], [5.821, 8.945, 10.189], [1.759, 8.071, 9.219], [0.835, 2.904, 9.11], [2.765, 4.144, 6.115], [6.256, 7.944, 6.62], [7.496, 4.139, 10.252], [4.898, 5.706, 14.32], [8.501, 5.274, 7.857], [0.866, 7.593, 13.907], [6.557, 0.323, 5.282], [7.849, 10.387, 6.213], [2.471, 6.905, 10.153], [0.232, 9.184, 11.807], [1.267, 0.123, 5.088], [3.049, 2.621, 9.871], [5.297, 0.058, 7.571], [2.272, 2.344, 8.431], [1.971, 1.234, 7.301], [5.749, 4.013, 6.796], [7.004, 6.656, 6.002], [9.366, 8.634, 11.103], [10.002, 2.27, 25.477], [4.794, 0.281, 21.799], [9.502, 6.708, 17.242], [0.258, 6.057, 21.843], [1.519, 0.593, 18.718], [3.604, 4.019, 25.904], [2.162, 7.518, 24.382], [4.753, 5.767, 25.47], [3.143, 7.226, 20.482], [2.528, 9.29, 20.418], [7.121, 7.491, 22.313], [10.0, 5.769, 25.486], [6.002, 5.768, 23.885], [6.044, 0.517, 25.851], [0.425, 2.388, 21.755], [1.959, 2.337, 20.295], [8.853, 7.52, 25.912], [0.158, 8.554, 19.665], [8.856, 0.526, 25.912], [3.986, 5.456, 21.56], [8.854, 4.018, 25.907], [4.751, 9.265, 25.476], [0.615, 9.312, 21.67], [0.752, 9.263, 23.9], [10.315, 3.298, 19.89], [8.48, 4.243, 20.471], [7.253, 0.818, 17.493], [0.795, 4.021, 25.85], [2.201, 3.979, 18.528], [10.015, 0.557, 21.034], [6.882, 5.694, 16.334], [3.28, 9.266, 24.088], [1.965, 3.858, 22.198], [4.399, 2.783, 20.851], [3.264, 0.708, 20.626], [8.531, 2.271, 24.088], [0.796, 0.519, 25.85], [7.417, 7.52, 24.378], [9.933, 7.812, 22.142], [3.604, 7.517, 25.902], [10.003, 9.269, 25.487], [5.9, 5.947, 21.829], [8.53, 9.272, 24.101], [3.276, 5.768, 24.087], [8.415, 0.529, 19.486], [0.759, 2.268, 23.894], [7.006, 4.03, 22.226], [7.883, 9.155, 20.301], [0.75, 5.772, 23.898], [3.283, 2.266, 24.093], [6.045, 4.024, 25.85], [6.218, 2.05, 21.653], [3.605, 0.516, 25.906], [6.322, 9.294, 21.674], [1.96, 7.529, 22.183], [4.109, 5.37, 19.086], [9.514, 0.831, 15.499], [7.418, 0.521, 24.384], [8.825, 9.45, 17.894], [8.529, 5.771, 24.097], [6.044, 7.514, 25.846], [8.738, 7.727, 19.102], [7.415, 4.021, 24.378], [1.57, 9.123, 18.405], [4.751, 2.268, 25.483], [6.886, 7.079, 18.605], [6.005, 2.274, 23.9], [6.546, 5.128, 20.143], [0.794, 7.52, 25.86], [6.005, 9.264, 23.893], [2.166, 4.017, 24.378], [2.168, 0.517, 24.379], [9.216, 6.098, 14.692], [3.222, 1.912, 15.478], [2.345, 2.07, 13.783], [1.531, 6.116, 16.294], [7.324, 0.482, 22.323], [4.046, 0.767, 18.773], [4.635, 6.292, 16.905], [4.374, 0.515, 14.056], [1.819, 0.6, 22.232], [5.688, 7.17, 15.315], [2.977, 4.13, 20.489], [6.054, 1.384, 13.528], [8.448, 3.471, 15.442], [6.64, 8.677, 16.144], [7.114, 2.616, 12.494], [0.82, 2.354, 18.473], [1.695, 5.696, 20.403], [5.687, 3.426, 18.207], [4.88, 2.968, 14.086], [9.177, 8.702, 15.249], [7.995, 4.558, 18.28], [7.938, 2.332, 20.483], [7.107, 0.558, 14.74], [8.703, 5.019, 16.594], [4.869, 1.582, 16.364], [9.778, 4.172, 22.103], [5.61, 1.576, 18.102], [0.908, 8.764, 16.601], [8.097, 9.955, 16.146], [10.284, 3.881, 17.084], [6.033, 5.438, 18.248], [4.276, 8.389, 14.847], [9.663, 1.557, 18.169], [3.29, 3.887, 16.137], [10.118, 2.564, 15.596], [0.111, 7.433, 15.615], [2.923, 5.334, 17.254], [2.703, 7.473, 18.505], [9.303, 6.116, 20.262], [6.347, 0.754, 19.84], [5.014, 7.792, 20.986], [1.449, 2.125, 16.48]]}, "structure_after_r2SCAN": {"cell_angstrom": [10.5, 10.5, 31.0], "elements": "Si O O O O O O Si O Si O O Si O Si Si O O O O O O O Si O Si Si Si O Si O O Si O Si O O O Si Si O O O O O O Si Si O O O O O O Si Si O O O O O Si Si O O O O Si O Si O Si Hf O O Hf O O Hf Hf Hf O O Hf O O Hf O O O O O O Hf Hf O O Hf O O O O O O O O Hf O O Hf O O Hf Hf O O Hf O O O O O O Hf O Hf O O O Hf O O O Hf Hf Hf Hf O O O O O Hf Hf O Ta O O O O O O O Ta Ta Ta O O O Ta O O O O O O O Ta O O Ta O Ta O Ta O O O Ta Ta Ta O O O O O", "tags": "111010101010111010011001010101100011111010010110000111001101001101000001211112221112221121212212111211121112221221221211222121111212212121212222111111111111111111111111111111111111111111", "positions_angstrom": [[7.008, 4.299, 11.767], [2.424, 9.754, 13.169], [0.397, 3.831, 14.132], [4.388, 4.452, 5.973], [2.176, 7.51, 11.645], [7.135, 4.186, 5.906], [2.01, 5.395, 9.982], [8.097, 5.47, 6.282], [7.956, 5.246, 12.652], [2.338, 1.19, 5.717], [6.461, 1.052, 9.704], [5.652, 2.505, 7.35], [5.531, 7.555, 9.542], [6.882, 6.652, 9.781], [8.373, 6.689, 13.232], [0.326, 8.301, 8.342], [8.205, 9.858, 10.971], [5.387, 7.601, 7.951], [7.51, 8.94, 6.884], [6.015, 0.289, 12.093], [2.89, 4.766, 12.994], [2.685, 3.723, 7.685], [7.8, 0.941, 7.475], [1.725, 3.782, 10.182], [9.202, 10.196, 5.329], [6.66, 10.272, 10.715], [0.176, 9.542, 5.66], [1.653, 3.691, 13.118], [9.549, 5.746, 5.581], [3.415, 10.026, 14.42], [9.052, 7.499, 11.995], [5.148, 8.707, 5.689], [6.307, 1.23, 8.122], [0.181, 9.492, 7.274], [1.444, 8.633, 12.536], [5.438, 4.764, 11.894], [9.671, 8.34, 9.475], [4.112, 6.983, 10.041], [7.302, 5.266, 9.016], [5.132, 10.328, 5.945], [7.06, 7.524, 13.695], [1.743, 5.409, 5.745], [5.978, 4.854, 8.187], [1.068, 3.56, 11.629], [0.517, 6.892, 7.552], [2.814, 0.297, 15.754], [4.506, 4.743, 13.253], [0.481, 6.482, 5.978], [0.49, 7.967, 5.192], [2.345, 2.781, 5.26], [3.814, 0.568, 5.4], [5.822, 8.999, 10.196], [1.765, 8.108, 9.186], [0.832, 2.951, 9.069], [2.765, 4.144, 6.115], [6.256, 7.944, 6.62], [7.561, 4.239, 10.234], [4.902, 6.019, 14.134], [8.501, 5.274, 7.857], [0.864, 7.837, 13.805], [6.557, 0.323, 5.282], [7.849, 10.387, 6.213], [2.489, 6.974, 10.15], [0.274, 9.373, 11.669], [1.267, 0.123, 5.088], [3.023, 2.652, 9.879], [5.297, 0.058, 7.571], [2.272, 2.344, 8.431], [1.971, 1.234, 7.301], [5.749, 4.013, 6.796], [7.004, 6.656, 6.002], [9.402, 8.767, 11.038], [10.042, 2.962, 25.236], [4.84, 1.003, 21.615], [9.575, 7.161, 17.109], [0.372, 6.665, 21.586], [1.501, 1.273, 18.652], [3.644, 4.71, 25.663], [2.201, 8.209, 24.141], [4.792, 6.458, 25.229], [3.212, 7.956, 20.248], [2.581, 9.992, 20.262], [7.192, 8.193, 22.057], [10.04, 6.461, 25.244], [6.042, 6.46, 23.644], [6.084, 1.208, 25.61], [0.46, 3.016, 21.558], [1.996, 3.053, 20.148], [8.892, 8.212, 25.671], [0.33, 9.214, 19.333], [8.895, 1.218, 25.671], [4.054, 6.159, 21.311], [8.893, 4.709, 25.666], [4.791, 9.956, 25.234], [0.664, 9.96, 21.38], [0.791, 9.954, 23.659], [10.26, 3.816, 19.656], [8.48, 4.845, 20.291], [7.292, 1.305, 17.311], [0.835, 4.712, 25.609], [2.297, 4.51, 18.311], [10.036, 1.22, 20.782], [6.968, 6.154, 16.144], [3.319, 9.958, 23.847], [1.986, 4.634, 21.971], [4.452, 3.454, 20.617], [3.289, 1.404, 20.46], [8.571, 2.962, 23.847], [0.835, 1.211, 25.609], [7.457, 8.211, 24.137], [10.008, 8.433, 21.794], [3.644, 8.209, 25.662], [10.042, 9.96, 25.246], [5.958, 6.662, 21.602], [8.57, 9.963, 23.86], [3.316, 6.459, 23.846], [8.459, 1.118, 19.197], [0.798, 2.96, 23.654], [7.073, 4.688, 22.0], [8.024, 9.784, 20.065], [0.79, 6.464, 23.657], [3.322, 2.958, 23.852], [6.085, 4.716, 25.609], [6.24, 2.705, 21.443], [3.644, 1.207, 25.665], [6.393, 10.002, 21.384], [2.006, 8.18, 21.948], [4.166, 5.94, 18.822], [9.53, 1.127, 15.24], [7.458, 1.212, 24.143], [8.885, 9.977, 17.667], [8.569, 6.462, 23.856], [6.084, 8.206, 25.605], [8.905, 8.306, 18.943], [7.455, 4.712, 24.137], [1.798, 9.865, 18.078], [4.79, 2.959, 25.242], [7.031, 7.629, 18.387], [6.044, 2.966, 23.659], [6.566, 5.747, 19.952], [0.834, 8.211, 25.619], [6.045, 9.955, 23.652], [2.206, 4.709, 24.136], [2.207, 1.208, 24.138], [9.266, 6.39, 14.604], [3.245, 2.265, 15.352], [2.35, 2.341, 13.678], [1.676, 6.624, 16.189], [7.39, 1.169, 22.083], [4.039, 1.355, 18.594], [4.732, 6.755, 16.678], [4.298, 0.822, 13.97], [1.829, 1.293, 22.01], [5.754, 7.512, 15.08], [3.05, 4.824, 20.277], [5.988, 1.635, 13.408], [8.469, 3.79, 15.449], [6.669, 9.047, 15.911], [7.085, 2.808, 12.387], [0.876, 3.023, 18.319], [1.778, 6.388, 20.08], [5.733, 3.955, 17.97], [4.846, 3.26, 13.921], [9.184, 9.054, 15.046], [8.046, 5.076, 18.13], [7.845, 2.957, 20.109], [7.088, 0.943, 14.638], [8.811, 5.419, 16.442], [4.936, 1.99, 16.194], [9.834, 4.778, 21.876], [5.655, 2.101, 17.929], [0.887, 9.243, 16.454], [8.105, 10.322, 15.949], [10.434, 4.437, 16.918], [6.14, 6.008, 18.051], [4.292, 8.701, 14.678], [9.743, 2.158, 17.692], [3.353, 4.26, 15.888], [10.095, 2.822, 15.604], [0.124, 7.869, 15.535], [3.068, 5.733, 16.975], [3.003, 8.345, 18.307], [9.407, 6.657, 20.025], [6.377, 1.182, 19.659], [5.08, 8.484, 20.773], [1.54, 2.531, 16.338]]}, "run_times": ["melt and quench of 2 cells with the learned potential PET-MAD, 64 runs (186 atoms): 2,757 to 5,511 s each on 4 vCPUs (AMD EPYC, Intel Xeon).", "r²SCAN relaxation, 128 runs (186 atoms): 140 to 1,916 s each on 16 vCPUs (AMD EPYC, Intel Xeon).", "HSE06 single point, 4 runs (186 atoms): 699 to 1,373 s each on 16 vCPUs (AMD EPYC, Intel Xeon)."]}